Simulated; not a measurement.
{"formula": "Cs2Cd3Te4", "space_group": "Ibam", "property": "relaxed structure and ground state", "method": {"name": "BLYP", "program": "dft", "in_general": "The crystal is relaxed with density functional theory in a plane-wave PAW code, using BLYP, a GGA functional, with spin. DFT starts from a learned potential's guess (PET-MAD or PET-OMat) where that lies near the starting structure, and from the starting structure too where the guess goes far. A few collinear magnetic orders are tried wherever a moment survives, and the relaxation keeps the starting symmetry unless such an order lowers it. All this is at 0 K, for perfectly ordered crystals, without zero-point energy, spin–orbit coupling, a Hubbard U or long-range dispersion forces.", "caveats": ["Spin–orbit coupling, which is left out, may narrow this gap. In our tests on 257 tellurides, pooled over methods from PBE and r²SCAN to hybrids and G₀W₀, it took 0.2 eV off the gap in the median, and up to 0.6."]}, "structure": {"cell": {"a": 7.154, "b": 13.758, "c": 16.349}, "sites": [["Cs", "8j", 0.2331, 0.3771, 0], ["Cd", "4a", 0, 0, 0.25], ["Cd", "8g", 0, 0.2771, 0.25], ["Te", "16k", 0.2195, 0.8665, 0.3535]], "relaxed_in": "BLYP", "starting_structure": "a measured one from the Crystallography Open Database", "before_relaxation": {"space_group": "Ibam", "cell": {"a": 6.667, "b": 13.01, "c": 15.39}, "sites": [["Cs", "8j", 0.2312, 0.378, 0], ["Cd", "4a", 0, 0, 0.25], ["Cd", "8g", 0, 0.2719, 0.25], ["Te", "16k", 0.2264, 0.8697, 0.3593]]}}, "values": {"volume_Å3_per_atom": 44.7, "density_g_per_cm3": 4.6, "formation_energy_eV_per_atom": -0.798, "band_gap_eV": 1.4, "least_direct_gap_eV": 1.4, "magnetic_order": "none"}, "measured": ["Measured at an unlisted temperature: a = 6.667 Å, b = 13.010 Å and c = 15.390 Å (Narducci and Ibers, Journal of Alloys and Compounds 306, 170, 2000; COD 1521662). The relaxed volume is 20.5% larger. In the measured cell, the relaxed fractional coordinates put every atom within 0.11 Å of its measured place."], "notes_on_the_results": {"notes": ["Relaxed Cs₂Cd₃Te₄: space group Ibam, 18 atoms in the primitive cell, 44.70 Å³ per atom, 4.60 g/cm³", "Neighbours: Cs has 8 Te at 4.12 to 4.39 Å [CsTe₈ cube]. Cd1 has 4 Te at 2.95 Å [CdTe₄ tetrahedron, angles 103 to 116°]. Cd2 has 4 Te (2 at 2.90 and 2 at 3.04 Å) [CdTe₄ tetrahedron, angles 99 to 130°]. Te has 3 Cd (1 at 2.90, 1 at 2.95 and 1 at 3.04 Å) and 4 Cs at 4.12 to 4.39 Å. The shortest Cd–Cd distance is 3.65 Å.", "Formation energy: −0.798 eV per atom, from bcc Cs (space group Im-3m), hcp Cd (space group P6_3/mmc) and trigonal Te (space group P3_121).", "Magnetism: no moments survive from a start with parallel spins.", "Band gap (BLYP): 1.40 eV, direct, at Γ. Spin–orbit coupling, which is left out, may narrow this gap. In our tests on 257 tellurides, pooled over methods from PBE and r²SCAN to hybrids and G₀W₀, it took 0.2 eV off the gap in the median, and up to 0.6."]}, "run_times": {"this_calculation": ["BLYP single point (18 atoms, 24 k-points, spin-polarised): 32 s on 4 vCPUs (AMD EPYC).", "BLYP relaxation (18 atoms, 24 k-points, 7 steps): 39 s on 4 vCPUs (AMD EPYC).", "BLYP relaxation (18 atoms, 72 k-points, 2 steps): 9 s on 16 vCPUs (AMD EPYC).", "BLYP single point with band energies (18 atoms, 24 k-points, bands at 48 k-points): 18 s on 16 vCPUs (Intel Xeon).", "BLYP single point with band energies (18 atoms, 24 k-points, bands at 4 k-points): 36 s on 4 vCPUs (Intel Xeon).", "Together these used 14 vCPU-minutes."]}}